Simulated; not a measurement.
{"formula": "KMgBO3", "space_group": "P2_13", "property": "spin–orbit splittings at the band edges", "method": {"name": "r²SCAN with spin–orbit coupling", "program": "dft", "known_error": "In our tests on 11 semiconductors with no atom heavier than tellurium, r²SCAN's split-off energies were typically 5% under the measured ones (in Carrier and Wei, arXiv:cond-mat/0403409), while its gaps are usually too narrow, and its spin splittings have had only one test against measurement (Sakano et al., arXiv:1205.3005)."}, "notes": ["The bands, and so the gap, were made self-consistent with spin–orbit coupling, with no atom moved.", "Coordinates of k are in the reciprocal axes of the conventional cell.", "The remaining notes are on the crystal's structure and ground state.", "The gap in r²SCAN is typically 20 to 30% too narrow, by our tests."], "values": {"r²SCAN_gap_without_the_coupling_eV": 5.14, "r²SCAN_gap_with_the_coupling_eV": 5.13, "valence_top_at": "near k = (0.25, 0.25, 0)", "conduction_bottom_at": "Γ", "valence_spin_splitting_meV": 5, "conduction_spin_splitting_meV": 0, "conduction_spin_splitting_coefficient_α_eV_Å": "under 0.05"}, "structure": {"cell": {"a": 6.813}, "sites": [["K", "4a", 0.1152, 0.1152, 0.1152], ["Mg", "4a", 0.3939, 0.3939, 0.3939], ["B", "4a", 0.8444, 0.8444, 0.8444], ["O", "12b", 0.0047, 0.3345, 0.7891]], "relaxed_in": "r²SCAN", "starting_structure": "a measured one from the Crystallography Open Database"}, "ground_state": {"method": "r²SCAN", "program": "dft", "energy_above_hull_meV_per_atom": 1, "magnetic_order": "none"}, "notes_on_the_results": {"notes": ["Without the coupling, neither edge is a threefold level that lies clear of the other bands, so no split-off energy is given.", "Spins at the valence edge: the band's two branches lie 5.0 meV apart. The edge is a valley away from the k-points at which time reversal makes them meet, so it has no linear coefficient. Of such points the band comes nearest to the edge at X, 20 meV lower, near which its branches part by 2αk, with α of 0.28 eV Å along [1 0 0] and next to nothing across it.", "Spins at the conduction edge: the band's two branches lie within 1 meV of each other. Near Γ they have no splitting that is linear in k, or one with a coefficient under 0.05 eV Å."]}, "run_times": {"this_property": ["r²SCAN+SOC single point with band energies (24 atoms, 32 k-points, with a search for the band edges over many further k-points): 46 s on 16 vCPUs (AMD EPYC)."]}}